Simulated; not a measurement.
{"formula": "TbCoGa5", "space_group": "P4/mmm", "property": "plasma frequency and Fermi velocity", "method": {"name": "r²SCAN", "program": "Our DFT code and BoltzTraP2 26.3.1", "known_error": "In our tests on 28 metals, its plasma frequencies missed the measured ones by 13% in the median and were mostly too high, most of all in the magnets Fe and FeSn, at 1.7 and 2.6 times the measured."}, "notes": ["BoltzTraP2 interpolated the bands from 1071 irreducible k-points. The sums over the Fermi surface are at 300 K, without spin–orbit coupling. The plasma frequency is Drude's, unscreened. All electrons are taken to have one mean free path λ, which isn't calculated. Correlations that make electrons heavier are left out.", "The remaining notes are on the crystal's structure and ground state.", "Tb is calculated as trivalent, with its 4f electrons held in the core, so their moment and levels are left out. Its PAW file is pslibrary's, regenerated with an added f projector that was set by agreement with VASP."], "values": {"plasma_frequency_eV": 4.82, "rms_fermi_velocity_1e5_m_per_s": 7.7, "resistivity_times_mean_free_path_1e-16_ohm_m2": 16.7, "lowest_plasma_frequency_eV": 3.62, "highest_plasma_frequency_eV": 5.32, "resistivity_times_mean_free_path_along_best_axis_1e-16_ohm_m2": 13.8, "resistivity_times_mean_free_path_along_worst_axis_1e-16_ohm_m2": 28.2}, "structure": {"cell": {"a": 4.186, "c": 6.764}, "sites": [["Tb", "1a", 0, 0, 0], ["Co", "1b", 0, 0, 0.5], ["Ga", "1c", 0.5, 0.5, 0], ["Ga", "4i", 0, 0.5, 0.3124]], "relaxed_in": "r²SCAN", "starting_structure": "a calculated one from the Materials Project"}, "ground_state": {"method": "r²SCAN", "program": "our DFT code", "energy_above_hull_meV_per_atom": 0, "magnetic_order_without_4f_moments": "none"}, "notes_on_the_results": {"notes": ["The plasma frequency is 5.32 eV in the ab plane and 3.62 along c, with a root mean square of 4.82. On their own k-mesh, these sums have 0.25 states per eV and atom at the Fermi level.", "The resistivity times λ is 13.8 × 10⁻¹⁶ Ω m² in the ab plane and 28.2 along c, with a harmonic mean of 16.7."]}, "run_times": {"this_property": ["Our DFT code, r²SCAN single point with band energies, 2 runs (7 atoms, 384 k-points): 11 s (bands at 75 k-points) and 16 s (bands at 168 k-points) on 4 vCPUs (AMD EPYC).", "Our DFT code, r²SCAN single point with band energies, 5 runs (7 atoms, 384 k-points): from 10 s (bands at 320 k-points) to 15 s (bands at 1,071 k-points) on 16 vCPUs (AMD EPYC), summing to 55 s.", "BoltzTraP2, band interpolation and Boltzmann transport, 4 runs (7 atoms, 5 bands): from 8 s (75 irreducible k-points) to 13 s (1,071 irreducible k-points) on 4 vCPUs (AMD EPYC), summing to 38 s.", "Together these used 19 vCPU-minutes."]}}